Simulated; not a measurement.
{"formula": "Rb3Dy2BiTe6", "space_group": "C2/m", "property": "relaxed structure and formation energy", "method": {"name": "r²SCAN+rVV10", "program": "our DFT code"}, "notes": ["A learned potential took the relaxation's first steps, and DFT finished it. No distortion of lower symmetry was looked for, except any that an order of spins or orbitals brings, so the crystal may be unstable against one.", "The hull is built from a list of measured and predicted phases of these elements, in the same method. Most of those were relaxed by a learned potential and then loosely by DFT, which in a few left the potential's cell as it was.", "A label such as Rb1 counts that element's sites, in the structure's order.", "The formation energy is relative to bcc Rb, hcp Dy (taken without spin, though weak 5d moments would lower that metal by about 20 meV per atom in r²SCAN with 4f frozen), rhombohedral Bi and trigonal Te.", "Our list of phases has no other structure of this formula, so none was compared.", "Dy is calculated as trivalent, with its 4f electrons held in the core, so their moment and levels are left out. Its PAW file is pslibrary's, regenerated with an added f projector that was set by agreement with VASP.", "Holding 4f in the core leaves false steps in formation energy from one lanthanide to the next. The energy above the hull mostly cancels these steps. A frozen 4f shell overstates the lanthanides' contraction. In our r²SCAN tests against measured cells, insulators' volumes were typically 2% too large with Pr or Nd and 1 to 2% too small with Dy to Tm, against 0.5% too large with Y, La or Lu.", "Without spin–orbit coupling, the gap in r²SCAN+rVV10 of a compound of Pb, Bi or Po can be far wider than the real one, as it is in PbTe and Bi₂Te₃."], "structure": {"cell": {"a": 7.823, "b": 13.548, "c": 8.817, "beta": 107.19}, "sites": [["Rb", "2a", 0, 0, 0], ["Rb", "4g", 0, 0.3352, 0], ["Dy", "4h", 0, 0.1669, 0.5], ["Bi", "2d", 0, 0.5, 0.5], ["Te", "4i", 0.2288, 0, 0.7017], ["Te", "8j", 0.2367, 0.3309, 0.7025]], "relaxed_in": "r²SCAN+rVV10", "before_relaxation": {"source": "a calculated one from the Alexandria database", "space_group": "C2/m", "cell": {"a": 7.914, "b": 13.708, "c": 8.948, "beta": 107.14}, "sites": [["Rb", "2a", 0, 0, 0], ["Rb", "4g", 0, 0.3351, 0], ["Dy", "4h", 0, 0.1669, 0.5], ["Bi", "2d", 0, 0.5, 0.5], ["Te", "4i", 0.2277, 0, 0.6993], ["Te", "8j", 0.236, 0.3307, 0.6998]]}}, "values": {"formation_energy_eV_per_atom": -1.339, "energy_above_hull_meV_per_atom": 3, "band_gap_eV": 2.29, "gap_is_direct": false, "least_direct_gap_eV": 2.58, "density_g_per_cm3": 5.79, "volume_Å3_per_atom": 37.2, "magnetic_order_without_4f_moments": "none", "dimensions_of_bonding": 3, "is_polar": false, "nearest_neighbours_Å": {"Dy–Te": 3.1, "Bi–Te": 3.15, "Rb–Te": 3.59}, "neighbours": {"Rb1": "6 Te (2 at 3.59 and 4 at 3.63 Å) [RbTe₆ octahedron, angles 77 to 103°]", "Rb2": "6 Te (2 at 3.60, 2 at 3.62 and 2 at 3.63 Å) [RbTe₆ octahedron, angles 77 to 104°]", "Dy": "6 Te at 3.10 Å [DyTe₆ octahedron, angles 86 to 93°]", "Bi": "6 Te at 3.15 Å [BiTe₆ octahedron, angles 86 to 94°]", "Te1": "2 Dy at 3.10 Å, 1 Bi at 3.15 Å and 3 Rb (1 at 3.59 and 2 at 3.62 Å)", "Te2": "2 Dy at 3.10 Å, 1 Bi at 3.15 Å and 3 Rb (1 at 3.60 and 2 at 3.63 Å)"}, "lowest_mixture_of_other_formulas": [{"formula": "RbDyTe2", "space_group": "R-3m", "share_of_atoms": 0.667, "formation_energy_eV_per_atom": -1.65, "structure_is_by_analogy": true}, {"formula": "RbBiTe2", "space_group": "R-3m", "share_of_atoms": 0.333, "formation_energy_eV_per_atom": -0.727, "structure_is_by_analogy": true}], "energy_above_that_mixture_meV_per_atom": 3}, "notes_on_the_results": {"notes": ["Through its 6 Te, Dy shares edges with 3 Dy and 3 Bi. Through its 6 Te, Bi shares edges with 6 Dy. That count leaves out Rb.", "No moments survive from a start with parallel spins.", "The band gap is indirect, from a point near k = (0.1, 0.13, −0.02) to the zone-boundary point k = (0, 1, 0). The least direct gap lies at a point near k = (0, 0.41, 0). Here k is in the reciprocal axes of the conventional cell.", "A further run with spin–orbit coupling gave no result, since in it the electrons did not reach self-consistency."], "on_the_method": {"known_error": "On compounds with a large volume per atom in our tests, it missed measured formation enthalpies by 0.06 eV per atom and volumes by 1.7% on average. Its competing phases and elements may have used any of our builds. Put on one zero, their energies agreed within 0.13 meV per atom in nine of ten, but about one magnetic run in fifty ended in another state."}}, "run_times": {"relaxation_and_ground_state": ["The learned potential PET-OMat, first guess at the structure, which DFT may not use (12 atoms): 11 s on 4 vCPUs (AMD EPYC).", "Our DFT code, r²SCAN+rVV10 single point (12 atoms, 3×3×3 k-mesh, spin-polarised): 54 s on 4 vCPUs (Intel Xeon).", "Our DFT code, r²SCAN+rVV10 relaxation, 2 runs (12 atoms): 7 s (3×3×3 k-mesh, 6 steps) and 17 s (100 k-points, 2 steps) on 16 vCPUs.", "Our DFT code, r²SCAN+rVV10 single point with band energies, 4 runs (12 atoms, 3×3×3 k-mesh): from 6 s (bands at 25 k-points) to 21 s (bands at 76 k-points) on 16 vCPUs, summing to 44 s."]}}